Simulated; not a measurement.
{"formula": "BaYAlSe4", "space_group": "P2_1/m", "property": "orbital make-up of the electronic states", "method": {"name": "r²SCAN+rVV10, with Löwdin's projections of the states", "program": "our DFT code", "known_error": "In our tests on 61 crystals, our DFT code and VASP agreed within 0.05 eV on a centre and 1 point on a share nine times in ten, but another choice of orbitals often changes a share by 10 to 60% of itself, and typically moves a centre by 0.1 eV, or by 0.3 for an early metal's d and 0.7 for a metal's p."}, "notes": ["Our DFT code projects the states on free atoms' orbitals, made orthogonal by Löwdin's method, and our own script averages over energy, so counts and shares are approximate.", "A shell's centre is the mean energy of the middle 80% of its filled states, over all its element's atoms, and its marks are the means around their 10% and 90% points. Its count includes its share of the bonds, so a formally empty shell has one too.", "Energies are from the valence-band top, and states are counted down to −17 eV. A shell may have gaps between its marks, so its centre is a mean and needn't be a level. Weight in a distant band can pull a mark far out, and the centre too.", "The shares of the highest filled and the lowest empty state are means over any states that are degenerate with them. Those within 0.3 eV can differ, since a flatter band nearby can outweigh that state.", "The rest of the states lies in shells that aren't named, such as most elements' outer s, or in no orbital, as between the atoms. Most metals' empty p shells aren't projected on, so their neighbours' counts and shares take in part of that weight.", "The empty d shell of Ba is projected on for the shares, and not for the counts.", "The d shells of Ba and Y are wide enough to take in part of the neighbours' states, so their weight in the filled states can be too high.", "These states are calculated without spin–orbit coupling, which would split Ba 5p and Se 4p.", "The remaining notes are on the crystal's structure and ground state.", "The gap in r²SCAN+rVV10 is typically 20 to 30% too narrow, by our tests."], "structure": {"cell": {"a": 6.741, "b": 6.951, "c": 8.671, "beta": 107.77}, "sites": [["Ba", "2e", 0.2454, 0.25, 0.0595], ["Y", "2e", 0.2265, 0.25, 0.5544], ["Al", "2e", 0.7703, 0.25, 0.6762], ["Se", "2e", 0.5531, 0.25, 0.4098], ["Se", "2e", 0.5766, 0.25, 0.86], ["Se", "4f", 0.012, 0.508, 0.7207]], "relaxed_in": "r²SCAN+rVV10", "starting_structure": "a calculated one from the Alexandria database"}, "values": {"filled_shells": {"Ba 5p": {"electrons_per_atom": 6.0, "centre_eV": -12.96, "lower_mark_eV": -13.5, "upper_mark_eV": -12.0}, "Y 4d": {"electrons_per_atom": 1.7, "centre_eV": null, "lower_mark_eV": null, "upper_mark_eV": -1.1}, "Al 3p": {"electrons_per_atom": 1.8, "centre_eV": null, "lower_mark_eV": null, "upper_mark_eV": -2.2}, "Se 4p": {"electrons_per_atom": 4.9, "centre_eV": -2.2, "lower_mark_eV": -4.2, "upper_mark_eV": -0.9}}, "shares_within_0.3_eV_of_the_valence_band_top_percent": {"Se 4p": 95, "Y 4d": 2, "Ba 5d": 1, "the rest": 2}, "shares_within_0.3_eV_of_the_conduction_band_bottom_percent": {"Y 4d": 53, "Ba 5d": 26, "Se 4p": 8, "Al 3p": 3, "the rest": 11}, "shares_of_the_highest_filled_state_percent": {"Se 4p": 96, "Y 4d": 3, "the rest": 1}, "shares_of_the_lowest_empty_state_percent": {"Y 4d": 51, "Ba 5d": 29, "Se 4p": 6, "Al 3p": 2, "the rest": 11}}, "ground_state": {"method": "r²SCAN+rVV10", "program": "our DFT code", "energy_above_hull_meV_per_atom": 64, "magnetic_order": "none"}, "notes_on_the_results": {"notes": ["Part of Y 4d lies far down, among the s bands, which pull its lower mark down to −11.0 eV, and can pull its centre too, which comes out at −3.13 eV, so neither is given as a value.", "Part of Al 3p lies far down, among the s bands, which pull its lower mark down to −12.8 eV, and can pull its centre too, which comes out at −6.29 eV, so neither is given as a value.", "The highest energy at which Ba 5p holds most of the states is −12.80 eV, with no empty range between that and the next filled states."]}, "run_times": {"this_property": ["Our DFT code, r²SCAN+rVV10 single point with density of states, 2 runs (14 atoms, 48 k-points, 504-point k-mesh for the density of states): 43 to 54 s each on 16 vCPUs (AMD EPYC).", "Of these, the runs added for the analysis of the shells (methods run: r²SCAN+rVV10) used 11 vCPU-minutes.", "Of these, the runs added for the analysis of the band edges (methods run: r²SCAN+rVV10) used 14 vCPU-minutes.", "A calculation may also rest on runs that weren't added for it."]}}